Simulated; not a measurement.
{"formula": "Cr2(SO4)3", "space_group": "R-3", "property": "relaxed structure and ground state", "method": {"name": "PBE", "program": "dft", "in_general": "The crystal is relaxed with density functional theory in a plane-wave PAW code, using PBE, a GGA functional, with spin. DFT starts from a learned potential's guess (PET-MAD or PET-OMat) where that lies near the starting structure, and from the starting structure too where the guess goes far. A few collinear magnetic orders are tried wherever a moment survives, and the relaxation keeps the starting symmetry unless such an order lowers it. All this is at 0 K, for perfectly ordered crystals, without zero-point energy, spin–orbit coupling, a Hubbard U or long-range dispersion forces."}, "values": {"volume_Å3_per_atom": 12.87, "density_g_per_cm3": 2.98, "formation_energy_eV_per_atom": -1.479, "band_gap_eV": 1.82, "least_direct_gap_eV": 1.85, "magnetic_order": "antiferromagnetic", "net_spin_moment_μB_per_formula_unit": 0.0, "largest_atomic_spin_moment_μB": 2.38}, "structure": {"cell": {"a": 8.245, "c": 22.289}, "sites": [["Cr", "6c", 0, 0, 0.1445], ["Cr", "6c", 0, 0, 0.3482], ["S", "18f", 0.002, 0.2903, 0.7495], ["O", "18f", 0.0111, 0.8042, 0.1924], ["O", "18f", 0.0325, 0.2038, 0.0893], ["O", "18f", 0.0836, 0.2254, 0.7014], ["O", "18f", 0.0826, 0.2264, 0.4006]], "relaxed_in": "PBE", "starting_structure": "a measured one from the Crystallography Open Database", "before_relaxation": {"space_group": "R-3", "cell": {"a": 8.124, "c": 21.944}, "sites": [["Cr", "6c", 0, 0, 0.1439], ["Cr", "6c", 0, 0, 0.3492], ["S", "18f", 0.0023, 0.2908, 0.7493], ["O", "18f", 0.0073, 0.8036, 0.1927], ["O", "18f", 0.0349, 0.2049, 0.0891], ["O", "18f", 0.0824, 0.2252, 0.7009], ["O", "18f", 0.0849, 0.2271, 0.4008]]}}, "measured": ["Measured at an unlisted temperature: a = 8.124 Å and c = 21.944 Å (Zeitschrift für Kristallographie 204, 57, 1993; COD 9011500). The relaxed volume is 4.6% larger. In the measured cell, the relaxed fractional coordinates put every atom within 0.03 Å of its measured place."], "notes_on_the_results": {"notes": ["Relaxed Cr₂(SO₄)₃: space group R-3, 34 atoms in the primitive cell, 12.87 Å³ per atom, 2.98 g/cm³", "Neighbours: Cr1 and Cr2 have 6 O at 1.97 to 2.01 Å [CrO₆ octahedron, angles 84 to 97°]. S has 4 O (3 at 1.49 and 1 at 1.50 Å). O1, O2, O3 and O4 have 1 S at 1.49 to 1.50 Å and 1 Cr at 1.97 to 2.01 Å (S–O–Cr 137 to 151°).", "Formation energy: −1.479 eV per atom, from antiferromagnetic bcc Cr (space group Im-3m), orthorhombic S₈ (space group Fddd) and O₂ molecules.", "Magnetism: antiferromagnetic, with no net moment. Spins are opposed in all of the Cr1–Cr2 pairs at 4.54 Å and in all of the Cr2–Cr2 pairs at 4.81 Å. The spins form alternating (012) layers, 2.5 to 3.6 Å apart. The moments within atomic spheres, whose radii are about 0.4 of each atom's shortest bond and so grow with it, are Cr1 ±2.36, Cr2 ±2.38 μB.", "This is the lowest state found from 19 collinear starts. On the structure relaxed from parallel spins, rougher runs with fewer k-points give the states these energies in meV per Cr, by the share of pairs that are opposed: this order (all of Cr1–Cr2 at 4.54 Å, all of Cr2–Cr2 at 4.81 Å and all of Cr1–Cr1 at 4.86 Å), −5.2; all of Cr1–Cr2 at 4.54 Å, 2/3 of Cr2–Cr2 at 4.81 Å and 2/3 of Cr1–Cr1 at 4.86 Å, −3.3; all of Cr1–Cr2 at 4.54 Å, all of Cr2–Cr2 at 4.81 Å and none of Cr1–Cr1 at 4.86 Å, −3.0; parallel, 0. With the full k-points, and relaxed only where that promised a gain, this state lies 5.2 meV per Cr below parallel spins. Relaxing this order promised next to no gain, so its structure is the one to which the parallel start relaxed. The list leaves out further states, from −1.6 up.", "Band gap (PBE): 1.82 eV, indirect, from the zone-boundary point k = (0.5, 0, 0.5) to the zone-boundary point k = (0, 0.5, 1). The least direct gap is 1.85 eV, at a point near k = (0, 0.27, 0.38). Here k is in the reciprocal axes of the conventional cell."]}, "run_times": {"this_calculation": ["The learned potential PET-OMat, first guess at the structure, which DFT may not use (34 atoms): 10 s on 4 vCPUs (AMD EPYC).", "PBE single point, 9 runs (34 atoms): from 5 s (16 k-points, light settings) to 12 s (25 k-points, spin-polarised) on 4 vCPUs (AMD EPYC), summing to 78 s.", "PBE single point, 14 runs (spin-polarised): from 6 s to 18 s (both of those: 68 atoms, 16 k-points, light settings) on 16 vCPUs, summing to 2.5 min.", "PBE relaxation (34 atoms, 25 k-points, spin-polarised, 6 steps): 8 s on 16 vCPUs (AMD EPYC).", "PBE single point with band energies, 2 runs (34 atoms, 98 k-points, spin-polarised): 42 s (bands at 59 k-points) and 54 s (bands at 44 k-points) on 16 vCPUs (AMD EPYC).", "Together these used 74 vCPU-minutes."]}}